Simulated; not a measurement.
{"material": "amorphous SiO₂/largely crystalline HfO₂ with an oxide layer of 75% Pr and 25% Gd", "family": "dipole layers between amorphous silica and largely crystalline hafnia", "design": {"dopant": "Pr", "codopant": "Gd", "share": 25}, "added_cations_1e14_per_cm2": {"Gd": 1.81, "Pr": 5.44}, "method": "Learned potentials made this structure. NEP89 quenched the two films, and PET-MAD relaxed them, and then, with every mass set to 25 u, melted the middle of the stack at 5000 K, held it at 3200 K for 4.5 ps, cooled it to 1400 K in 9 ps and then to 100 K, and relaxed it. r²SCAN in VASP at 420 eV (PAW, Γ point, dipole correction) then relaxed it for up to 12 steps, towards 0.12 eV/Å. Atoms tagged 0 stayed where the potentials put them, and those tagged 2 moved as one body. A threshold shift is the vacuum step of a blank, which is the same stack with a layer of HfO₂, less this stack's. The learned potential is poor for open 4f shells, so it melted Y in place of Gd, and only the DFT relaxation tells the two apart. There Gd is trivalent, with its 4f electrons held in the core, so their levels are left out of the gap. The learned potential is poor for open 4f shells, so it melted La in place of Pr, and only the DFT relaxation tells the two apart. There Pr is trivalent, with its 4f electrons held in the core, so their levels are left out of the gap. Our DFT code has no PAW file of Eu, Gd or Yb with 4f in the core, so VASP calculated these cells. The undoped ones are our DFT code's.", "check_against_measurements": "This method missed its check: for six elements, differences between mean shifts were 0.32 V off, where 0.25 was allowed and predicting no change gives 0.44. That supports a large change's direction, and not its size. The other quantities are unchecked. Measured with Gd alone, in other stacks: about −0.35 V from a cap of unknown dose, though +0.11 V without the gate's silicon overlayer (Caraveo-Frescas et al., Applied Physics Letters, 2012). No measured shift was compared for Pr.", "limits": "There is no silicon channel, gate metal or fixed charge, and the layer was put at the interface by hand. The potentials have no explicit long-range electrostatics. PET-MAD's energies favour large dipoles more than r²SCAN's do, so it probably exaggerates differences between layers. The slab's free faces can set its gap. The melt's height is fixed by an assumed volume for each oxide, which the added thickness mostly repeats.", "note": "This is one small glass. Its step scatters from glass to glass by 0.6 to 1.2 V, depending on the layer, so only the mean of many is a prediction. A state's shares are of its weight inside VASP's PAW spheres, and another division would give other shares.", "caution": "Some of these results are doubtful; see the notes after them.", "zero_of_the_shifts": "The blank only adds HfO₂ to HfO₂, which should shift nothing, yet its vacuum step lies 0.26 ± 0.05 V from that of the stack with no layer, for an unknown cause. So the zero of these shifts is unsure by about that much, and those from the blank were mostly more negative than the measured ones.", "threshold_shift_of_all_cells_V": {"mean": -0.551, "standard_error": 0.065, "cells": 128, "mean_from_the_stack_with_no_layer": -0.287}, "r2SCAN": {"vacuum_step_hafnia_less_silica_eV": -1.584, "slab_gap_eV": 3.245, "highest_filled_state_shares": {"O": 0.88, "Si": 0.0, "Hf": 0.05, "Pr": 0.07, "Gd": 0.0}, "lowest_empty_state_shares": {"O": 0.18, "Si": 0.0, "Hf": 0.82, "Pr": 0.0, "Gd": 0.0}, "threshold_shift_V": -0.091, "largest_force_left_eV_per_angstrom": 0.112, "dopants": {"Gd": {"effective_coordination_number": 6.65, "oxygen_bond_angstrom": 2.364, "share_of_its_oxygens_on_Si": 0.07, "share_of_its_oxygens_on_Hf": 0.93}, "Pr": {"effective_coordination_number": 5.11, "oxygen_bond_angstrom": 2.387, "share_of_its_oxygens_on_Si": 0.5, "share_of_its_oxygens_on_Hf": 0.5}}, "Si_O_Si_bridges": 43, "oxygens_on_one_Si": 10, "O_O_bonds": 0}, "structure_from_the_learned_potentials": {"cell_angstrom": [10.5, 10.5, 30.0], "elements": "O O O Si O O O Si Si Si O O O O Si O O O O O O O O O O Si Si O O O Si Si O Si O O Si O O O Si Si Si O Si O O Si O O O O O O O O Si O Si O O Si Si O Si O Si Si O Si O O O Hf O O Hf O O Hf O O O Hf O O Hf Hf Hf O O Hf Hf O O O Hf Hf O O O O O O O Hf O Hf Hf Hf O O O O O O O Hf O O Hf O O Hf O Hf O O O Hf Hf O Hf O O O O O O O O Hf Hf O O O Pr Gd O O Gd Pr O Pr Pr Pr O O O O O Pr O O", "tags": "10011101101011011000001010011010111000100000101001110010001011000011011122122111111212222111221121222212211112121222111122112111111121211222212111111111111111111111", "positions_angstrom": [[8.498, 9.655, 11.813], [8.244, 7.063, 5.387], [1.873, 1.411, 7.206], [2.323, 2.963, 11.225], [4.838, 7.562, 16.011], [2.324, 6.184, 10.418], [1.326, 9.439, 7.475], [6.962, 6.462, 10.982], [9.98, 2.67, 9.844], [7.905, 9.722, 8.682], [7.27, 8.046, 14.284], [9.821, 8.393, 6.665], [6.383, 7.967, 11.198], [1.916, 4.131, 12.32], [4.308, 3.884, 6.595], [0.536, 10.336, 11.5], [6.041, 2.943, 10.095], [9.495, 9.501, 9.012], [7.973, 9.884, 5.471], [5.726, 4.216, 5.872], [7.394, 2.097, 5.739], [3.8, 10.243, 7.7], [9.502, 0.832, 13.449], [7.485, 3.846, 7.788], [7.516, 6.045, 9.529], [7.238, 3.66, 6.176], [0.405, 1.994, 6.955], [0.98, 2.92, 10.334], [8.1, 6.405, 12.14], [1.698, 5.361, 7.942], [5.108, 5.126, 12.843], [2.68, 9.256, 8.323], [3.598, 3.752, 10.649], [2.164, 10.351, 11.361], [9.209, 1.658, 10.927], [7.784, 0.582, 7.801], [1.443, 4.853, 6.411], [3.001, 4.612, 5.901], [8.157, 3.414, 13.656], [8.394, 4.509, 5.397], [8.338, 4.94, 8.646], [3.43, 1.327, 7.596], [1.965, 6.646, 8.881], [0.536, 7.417, 8.938], [6.896, 9.504, 11.432], [4.382, 4.26, 8.199], [9.17, 4.076, 9.768], [0.031, 8.687, 8.068], [7.431, 8.528, 7.644], [2.447, 9.797, 9.848], [2.61, 1.433, 11.662], [6.017, 10.422, 12.39], [0.649, 3.451, 6.318], [0.347, 5.81, 5.608], [6.92, 10.028, 9.889], [4.195, 2.248, 6.508], [9.213, 5.822, 5.923], [9.158, 5.789, 7.55], [7.646, 6.595, 13.706], [9.852, 1.128, 6.075], [1.0, 6.437, 12.77], [9.806, 1.066, 15.045], [8.248, 0.815, 6.248], [3.086, 7.684, 8.262], [8.273, 8.459, 6.228], [10.147, 2.132, 8.351], [2.241, 5.794, 12.02], [4.614, 3.248, 9.48], [3.798, 1.894, 9.068], [9.592, 0.341, 11.907], [2.787, 9.408, 12.455], [5.053, 3.578, 13.198], [9.181, 1.094, 22.337], [5.257, 9.931, 23.038], [3.139, 10.495, 15.697], [3.983, 2.788, 24.236], [5.456, 6.251, 22.726], [5.318, 0.727, 18.676], [9.566, 7.949, 21.941], [2.179, 4.198, 20.374], [5.179, 6.605, 20.545], [1.904, 6.306, 20.986], [5.75, 10.045, 16.067], [2.877, 7.814, 23.982], [2.176, 10.478, 18.157], [1.089, 4.464, 22.543], [5.35, 2.718, 22.695], [7.811, 1.051, 23.874], [0.419, 6.46, 22.525], [5.805, 2.775, 20.459], [3.613, 4.6, 18.999], [2.096, 0.5, 20.053], [2.637, 4.467, 23.845], [3.438, 9.769, 24.431], [8.91, 4.004, 21.992], [7.313, 6.756, 21.785], [0.018, 2.662, 22.802], [6.7, 0.792, 20.128], [6.056, 8.2, 23.527], [6.905, 6.039, 24.223], [3.843, 4.371, 22.2], [6.371, 4.437, 22.318], [8.82, 7.875, 19.132], [8.771, 9.572, 23.836], [1.182, 8.409, 23.073], [6.765, 8.07, 16.343], [8.009, 0.275, 18.789], [10.04, 2.988, 18.885], [7.412, 4.145, 20.549], [8.032, 7.673, 23.397], [8.898, 5.978, 14.503], [9.179, 2.721, 24.355], [3.698, 5.981, 12.808], [1.506, 2.797, 24.408], [1.607, 6.223, 24.286], [1.161, 0.805, 22.867], [0.698, 2.584, 20.729], [1.813, 1.187, 16.47], [7.731, 6.369, 16.797], [3.076, 2.272, 19.909], [10.268, 9.901, 22.274], [3.91, 7.841, 22.324], [6.424, 9.437, 20.971], [9.32, 6.189, 17.986], [6.194, 0.108, 24.613], [7.034, 0.676, 17.01], [3.103, 2.606, 17.032], [0.227, 1.468, 17.939], [0.101, 10.313, 15.752], [3.396, 7.47, 20.26], [4.444, 2.804, 18.445], [3.05, 7.566, 18.333], [7.943, 4.365, 23.721], [7.695, 5.609, 19.352], [6.474, 0.99, 22.309], [3.295, 9.486, 20.346], [8.197, 9.476, 16.664], [6.704, 2.804, 24.204], [9.335, 6.097, 23.733], [3.86, 0.992, 22.36], [4.062, 6.079, 24.244], [6.972, 7.671, 19.926], [2.736, 1.188, 24.006], [0.009, 7.544, 17.149], [0.297, 10.099, 20.357], [0.618, 4.717, 19.17], [2.876, 6.105, 16.524], [4.075, 9.386, 17.555], [6.007, 8.333, 18.318], [5.801, 5.416, 11.387], [9.915, 9.567, 18.058], [4.211, 9.071, 14.152], [6.208, 5.749, 13.938], [7.467, 4.061, 15.749], [10.484, 4.314, 13.875], [6.708, 2.331, 12.181], [2.406, 7.863, 15.167], [0.487, 2.209, 15.134], [9.207, 4.151, 17.436], [8.423, 1.56, 15.783], [8.3, 2.565, 19.805], [0.317, 7.782, 14.729], [6.164, 2.703, 17.219], [1.006, 5.455, 15.457]]}, "structure_after_r2SCAN": {"cell_angstrom": [10.5, 10.5, 30.0], "elements": "O O O Si O O O Si Si Si O O O O Si O O O O O O O O O O Si Si O O O Si Si O Si O O Si O O O Si Si Si O Si O O Si O O O O O O O O Si O Si O O Si Si O Si O Si Si O Si O O O Hf O O Hf O O Hf O O O Hf O O Hf Hf Hf O O Hf Hf O O O Hf Hf O O O O O O O Hf O Hf Hf Hf O O O O O O O Hf O O Hf O O Hf O Hf O O O Hf Hf O Hf O O O O O O O O Hf Hf O O O Pr Gd O O Gd Pr O Pr Pr Pr O O O O O Pr O O", "tags": "10011101101011011000001010011010111000100000101001110010001011000011011122122111111212222111221121222212211112121222111122112111111121211222212111111111111111111111", "positions_angstrom": [[8.465, 9.627, 11.747], [8.244, 7.063, 5.387], [1.873, 1.411, 7.206], [2.302, 2.954, 11.253], [4.893, 7.587, 15.693], [2.363, 6.175, 10.401], [1.326, 9.439, 7.475], [6.944, 6.505, 10.922], [9.955, 2.673, 9.833], [7.905, 9.722, 8.682], [7.222, 8.213, 14.102], [9.821, 8.393, 6.665], [6.3, 7.99, 11.176], [1.918, 4.157, 12.334], [4.308, 3.884, 6.595], [0.486, 10.372, 11.568], [6.035, 2.97, 10.117], [9.495, 9.501, 9.012], [7.973, 9.884, 5.471], [5.726, 4.216, 5.872], [7.394, 2.097, 5.739], [3.8, 10.243, 7.7], [9.262, 0.924, 13.346], [7.485, 3.846, 7.788], [7.49, 6.061, 9.477], [7.238, 3.66, 6.176], [0.405, 1.994, 6.955], [0.93, 2.897, 10.404], [8.127, 6.516, 12.034], [1.698, 5.361, 7.942], [5.192, 5.165, 12.83], [2.68, 9.256, 8.323], [3.568, 3.735, 10.649], [2.108, 10.343, 11.357], [9.134, 1.64, 10.847], [7.784, 0.582, 7.801], [1.443, 4.853, 6.411], [3.001, 4.612, 5.901], [8.259, 3.594, 13.523], [8.394, 4.509, 5.397], [8.338, 4.94, 8.646], [3.43, 1.327, 7.596], [1.965, 6.646, 8.881], [0.536, 7.417, 8.938], [6.855, 9.515, 11.401], [4.382, 4.26, 8.199], [9.178, 4.096, 9.768], [0.031, 8.687, 8.068], [7.431, 8.528, 7.644], [2.382, 9.83, 9.832], [2.592, 1.413, 11.674], [5.991, 10.471, 12.348], [0.649, 3.451, 6.318], [0.347, 5.81, 5.608], [6.889, 10.033, 9.861], [4.195, 2.248, 6.508], [9.213, 5.822, 5.923], [9.158, 5.789, 7.55], [7.706, 6.765, 13.602], [9.852, 1.128, 6.075], [1.09, 6.525, 12.733], [9.636, 1.276, 14.9], [8.248, 0.815, 6.248], [3.086, 7.684, 8.262], [8.273, 8.459, 6.228], [10.147, 2.132, 8.351], [2.306, 5.809, 12.001], [4.61, 3.249, 9.489], [3.798, 1.894, 9.068], [9.51, 0.351, 11.852], [2.711, 9.324, 12.399], [5.172, 3.626, 13.24], [9.075, 1.392, 22.112], [5.152, 10.229, 22.812], [3.064, 10.865, 15.225], [3.878, 3.086, 24.01], [5.351, 6.549, 22.5], [5.231, 0.988, 18.443], [9.462, 8.25, 21.726], [2.083, 4.469, 20.144], [5.051, 6.906, 20.341], [1.807, 6.584, 20.785], [5.603, 10.195, 15.838], [2.771, 8.112, 23.756], [1.965, 10.55, 17.714], [0.983, 4.762, 22.317], [5.245, 3.016, 22.47], [7.705, 1.349, 23.648], [0.313, 6.758, 22.3], [5.682, 3.037, 20.244], [3.494, 4.795, 18.729], [1.808, 0.814, 19.553], [2.531, 4.765, 23.619], [3.332, 10.067, 24.205], [8.794, 4.282, 21.776], [7.201, 7.069, 21.563], [-0.088, 2.96, 22.576], [6.58, 1.067, 19.91], [5.95, 8.498, 23.301], [6.8, 6.337, 23.997], [3.737, 4.669, 21.974], [6.265, 4.735, 22.093], [8.662, 8.088, 18.912], [8.665, 9.87, 23.61], [1.076, 8.707, 22.847], [6.714, 8.236, 16.169], [7.872, 0.535, 18.573], [9.944, 3.269, 18.727], [7.291, 4.389, 20.341], [7.926, 7.971, 23.171], [8.994, 6.238, 14.408], [9.074, 3.019, 24.129], [3.751, 5.974, 12.814], [1.4, 3.095, 24.182], [1.501, 6.52, 24.061], [1.055, 1.103, 22.641], [0.599, 2.883, 20.528], [1.755, 1.39, 16.152], [7.624, 6.52, 16.6], [2.928, 2.494, 19.649], [10.162, 10.199, 22.048], [3.804, 8.139, 22.098], [6.291, 9.717, 20.736], [9.204, 6.403, 17.806], [6.088, 0.406, 24.387], [6.831, 0.865, 16.829], [3.016, 2.801, 16.801], [0.349, 1.777, 17.931], [-0.025, 10.557, 15.61], [3.25, 7.802, 20.085], [4.333, 2.991, 18.218], [3.005, 7.596, 18.177], [7.837, 4.663, 23.495], [7.569, 5.837, 19.148], [6.368, 1.288, 22.083], [3.01, 9.788, 19.986], [8.031, 9.731, 16.455], [6.598, 3.102, 23.978], [9.23, 6.395, 23.507], [3.754, 1.29, 22.134], [3.956, 6.377, 24.019], [6.815, 7.926, 19.708], [2.63, 1.485, 23.78], [-0.183, 7.764, 16.94], [0.117, 10.385, 20.126], [0.48, 5.01, 19.018], [3.057, 6.151, 16.414], [3.803, 9.401, 17.161], [5.874, 8.536, 18.072], [5.815, 5.434, 11.349], [9.771, 9.778, 17.838], [4.308, 9.28, 13.97], [6.319, 5.832, 13.863], [7.427, 4.231, 15.599], [10.487, 4.535, 13.809], [6.797, 2.376, 12.181], [2.521, 8.263, 15.484], [0.333, 2.413, 14.921], [9.163, 4.366, 17.22], [8.281, 1.79, 15.671], [8.194, 2.828, 19.603], [0.514, 7.925, 14.682], [6.027, 2.946, 16.978], [1.131, 5.707, 15.38]]}, "notes_on_the_results": {"known_limit": "Where our DFT code holds a lanthanide's 4f shell in the core, it uses pslibrary's PAW files with an added f projector. That projector was set by agreement with VASP, so a repeat in VASP isn't wholly independent. "}, "run_times": ["melt and quench of 2 cells with the learned potential PET-MAD, 64 runs (164 atoms): 1,934 to 5,823 s each on 4 vCPUs (AMD EPYC, Intel Xeon).", "r²SCAN relaxation in VASP, 128 runs (164 atoms): 898 to 4,539 s each on 16 vCPUs (AMD EPYC, Intel Xeon).", "HSE06 single point in VASP, 4 runs (164 atoms): 1,324 to 2,390 s each on 16 vCPUs (AMD EPYC, Intel Xeon)."]}